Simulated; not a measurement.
{"material": "amorphous SiO₂/largely crystalline HfO₂ with an oxide layer of 50% Sc and 50% V", "family": "dipole layers between amorphous silica and largely crystalline hafnia", "design": {"dopant": "Sc", "codopant": "V", "share": 50}, "added_cations_1e14_per_cm2": {"Sc": 3.63, "V": 3.63}, "method": "Learned potentials made this structure. NEP89 quenched the two films, and PET-MAD relaxed them, and then, with every mass set to 25 u, melted the middle of the stack at 5000 K, held it at 3200 K for 4.5 ps, cooled it to 1400 K in 9 ps and then to 100 K, and relaxed it. r²SCAN at 500 eV (PAW, Γ point, dipole correction) then relaxed it for up to 12 steps, towards 0.12 eV/Å. Atoms tagged 0 stayed where the potentials put them, and those tagged 2 moved as one body. The undoped stacks' and crystalline oxides' values were calculated beforehand in the DFT code, with the same PAW files. A threshold shift is the vacuum step of a blank, which is the same stack with a layer of HfO₂, less this stack's.", "check_against_measurements": "This method missed its check: for six elements, differences between mean shifts were 0.32 V off, where 0.25 was allowed and predicting no change gives 0.44. That supports a large change's direction, and not its size. The other quantities are unchecked. Measured with Sc alone, in other stacks: −0.05 V for a whole film of its oxide, with fixed charge taken out (Adachi et al., ECS Transactions 11(4), 157, 2007). No measured shift was compared for V.", "limits": "There is no silicon channel, gate metal or fixed charge, and the layer was put at the interface by hand. The potentials have no explicit long-range electrostatics. PET-MAD's energies favour large dipoles more than r²SCAN's do, so it probably exaggerates differences between layers. The slab's free faces can set its gap. The melt's height is fixed by an assumed volume for each oxide, which the added thickness mostly repeats.", "note": "This is one small glass. Its step scatters from glass to glass by 0.6 to 1.2 V, depending on the layer, so only the mean of many is a prediction. A state's shares are as the DFT code divides it among the atoms, and another division would give other shares.", "zero_of_the_shifts": "The blank only adds HfO₂ to HfO₂, which should shift nothing, yet its vacuum step lies 0.26 ± 0.05 V from that of the stack with no layer, for an unknown cause. So the zero of these shifts is unsure by about that much, and those from the blank were mostly more negative than the measured ones. This layer's mean shift is negative from the blank and positive from the stack with no layer, so the calculation doesn't show which way it moves a threshold.", "threshold_shift_of_all_cells_V": {"mean": -0.174, "standard_error": 0.071, "cells": 126, "mean_from_the_stack_with_no_layer": 0.092}, "r2SCAN": {"vacuum_step_hafnia_less_silica_eV": -2.325, "slab_gap_eV": 3.285, "highest_filled_state_shares": {"O": 0.93, "Si": 0.03, "Hf": 0.0, "Sc": 0.03, "V": 0.01}, "lowest_empty_state_shares": {"O": 0.26, "Si": 0.01, "Hf": 0.0, "Sc": 0.05, "V": 0.68}, "threshold_shift_V": 1.27, "largest_force_left_eV_per_angstrom": 0.062, "dopants": {"Sc": {"effective_coordination_number": 4.74, "oxygen_bond_angstrom": 2.062, "share_of_its_oxygens_on_Si": 0.56, "share_of_its_oxygens_on_Hf": 0.06}, "V": {"effective_coordination_number": 3.88, "oxygen_bond_angstrom": 1.705, "share_of_its_oxygens_on_Si": 0.19, "share_of_its_oxygens_on_Hf": 0.31}}, "Si_O_Si_bridges": 43, "oxygens_on_one_Si": 11, "O_O_bonds": 0}, "structure_from_the_learned_potentials": {"cell_angstrom": [10.5, 10.5, 29.0], "elements": "O Si O O O Si Si Si Si O O Si O O Si O O Si O O O Si O O O O O Si Si Si O O O O O Si O Si O Si O O O Si Si O O O Si Si O O Si O Si O O O O O O Si O O Si O O O O O O Si Hf O O Hf O Hf O Hf O O Hf O Hf O O O O O Hf Hf Hf O O Hf O O O Hf O Hf O Hf O O O O Hf Hf Hf Hf O Hf O O O Hf O O O O O Hf O Hf O O O O Hf O O O O Hf O O O O O Hf O O O O Sc O Sc V O O O V O V O Sc Sc O O O O O O O O V", "tags": "000101101000011110101101111000110100010111000001100111101000011001010111222211211122221111112221221122221111221112222112212122111112211121222211111111111111111111111111", "positions_angstrom": [[9.705, 2.914, 5.211], [5.353, 4.503, 6.622], [2.316, 9.972, 5.736], [7.085, 3.572, 10.613], [0.91, 6.389, 7.552], [9.113, 7.547, 11.826], [5.018, 1.193, 16.147], [0.956, 6.766, 5.953], [1.58, 6.842, 12.721], [6.154, 0.969, 7.818], [7.594, 1.298, 5.649], [10.492, 2.656, 8.362], [0.578, 3.699, 7.266], [6.887, 8.449, 10.181], [3.796, 1.844, 11.321], [1.7, 7.389, 9.891], [2.177, 9.936, 10.02], [9.18, 1.547, 5.988], [5.518, 10.374, 10.077], [6.654, 5.392, 6.243], [2.679, 3.101, 11.439], [2.622, 8.504, 10.6], [1.204, 1.643, 8.74], [2.311, 8.277, 12.231], [5.555, 9.264, 12.517], [5.011, 2.328, 12.349], [7.894, 6.722, 12.471], [7.882, 5.614, 7.248], [3.874, 9.891, 6.273], [2.011, 6.292, 8.738], [0.038, 6.962, 12.322], [6.626, 6.045, 10.088], [5.508, 2.968, 6.105], [9.326, 3.425, 12.16], [10.183, 0.298, 5.638], [0.75, 9.684, 6.201], [4.953, 0.424, 5.57], [7.66, 7.212, 9.526], [9.308, 1.839, 7.586], [3.124, 4.624, 10.925], [10.067, 10.273, 9.912], [4.758, 4.686, 10.805], [0.666, 5.363, 5.129], [6.073, 1.426, 6.252], [3.725, 6.947, 6.435], [9.153, 5.271, 6.404], [5.13, 4.514, 8.243], [2.312, 4.901, 9.511], [8.591, 2.848, 10.85], [10.303, 4.247, 5.945], [4.221, 5.457, 5.978], [9.73, 3.16, 9.689], [0.951, 0.064, 9.16], [8.292, 1.242, 11.036], [6.286, 4.544, 9.463], [3.804, 10.355, 7.837], [0.108, 0.842, 12.213], [2.442, 7.147, 5.499], [4.506, 8.368, 6.198], [0.769, 9.697, 7.835], [0.193, 8.203, 5.736], [5.57, 9.029, 10.921], [9.837, 10.198, 16.273], [7.91, 7.113, 7.899], [4.909, 0.551, 8.786], [2.454, 5.66, 12.014], [7.689, 4.542, 8.469], [4.157, 1.77, 9.7], [3.37, 6.848, 8.031], [4.206, 8.214, 10.5], [9.111, 7.2, 10.214], [9.459, 0.118, 11.375], [0.916, 6.636, 23.432], [0.908, 2.633, 21.864], [0.916, 5.159, 22.048], [4.414, 1.382, 23.444], [7.845, 3.763, 18.106], [2.574, 10.34, 18.453], [2.665, 5.485, 23.864], [1.018, 2.507, 19.796], [4.392, 9.277, 18.315], [6.22, 9.058, 20.214], [6.163, 4.045, 22.338], [6.166, 0.233, 23.871], [0.912, 1.378, 23.444], [7.912, 10.412, 22.05], [6.996, 1.024, 13.827], [0.358, 1.788, 14.764], [0.928, 3.685, 18.212], [1.499, 9.801, 14.431], [6.278, 5.145, 18.165], [4.439, 2.604, 19.627], [7.914, 6.634, 23.435], [4.41, 7.882, 21.857], [0.914, 10.414, 22.043], [9.689, 5.066, 18.268], [2.662, 2.675, 23.818], [7.909, 2.635, 21.858], [7.838, 8.933, 18.195], [9.643, 10.016, 18.24], [6.166, 7.925, 23.812], [7.913, 1.383, 23.442], [4.415, 10.41, 22.055], [2.664, 4.043, 22.342], [0.424, 0.825, 19.058], [8.196, 0.914, 18.673], [2.674, 3.841, 20.181], [2.821, 1.35, 19.759], [6.164, 9.296, 22.34], [9.663, 9.299, 22.328], [6.317, 10.31, 18.471], [2.526, 4.976, 18.296], [6.293, 0.162, 16.438], [4.414, 6.629, 23.439], [2.658, 7.928, 23.809], [9.656, 2.679, 23.82], [7.91, 7.884, 21.85], [0.93, 7.617, 19.707], [4.435, 4.106, 18.25], [9.665, 5.49, 23.862], [4.413, 5.158, 22.049], [5.361, 5.987, 13.73], [9.664, 7.93, 23.799], [4.431, 7.895, 19.793], [4.41, 2.631, 21.859], [2.662, 9.296, 22.334], [5.439, 2.618, 15.47], [6.022, 1.338, 19.794], [9.653, 6.396, 19.947], [1.015, 8.95, 18.209], [7.946, 7.565, 19.686], [9.665, 0.235, 23.86], [6.164, 5.483, 23.863], [9.656, 8.938, 20.116], [5.468, 6.128, 16.631], [7.78, 2.568, 19.72], [2.659, 0.233, 23.863], [0.889, 6.228, 18.248], [7.913, 5.162, 22.047], [0.916, 7.884, 21.846], [6.161, 2.676, 23.813], [9.662, 4.047, 22.343], [6.177, 3.855, 20.162], [2.624, 9.041, 20.232], [8.032, 6.259, 18.066], [2.516, 5.042, 16.294], [3.276, 9.753, 13.558], [10.195, 5.21, 16.223], [6.54, 5.338, 12.254], [6.056, 2.402, 13.757], [9.637, 3.534, 20.11], [4.354, 0.403, 14.879], [1.602, 6.762, 14.34], [0.758, 0.361, 15.506], [4.432, 8.319, 14.821], [5.5, 6.999, 15.081], [1.146, 4.169, 14.11], [0.442, 2.623, 12.891], [6.2, 9.682, 14.417], [6.969, 3.75, 13.487], [8.984, 9.185, 12.04], [5.999, 6.575, 19.57], [4.43, 1.332, 17.679], [2.964, 6.578, 19.495], [6.93, 7.885, 14.999], [3.214, 0.569, 12.103], [1.953, 0.639, 16.741], [1.148, 5.302, 15.292]]}, "structure_after_r2SCAN": {"cell_angstrom": [10.5, 10.5, 29.0], "elements": "O Si O O O Si Si Si Si O O Si O O Si O O Si O O O Si O O O O O Si Si Si O O O O O Si O Si O Si O O O Si Si O O O Si Si O O Si O Si O O O O O O Si O O Si O O O O O O Si Hf O O Hf O Hf O Hf O O Hf O Hf O O O O O Hf Hf Hf O O Hf O O O Hf O Hf O Hf O O O O Hf Hf Hf Hf O Hf O O O Hf O O O O O Hf O Hf O O O O Hf O O O O Hf O O O O O Hf O O O O Sc O Sc V O O O V O V O Sc Sc O O O O O O O O V", "tags": "000101101000011110101101111000110100010111000001100111101000011001010111222211211122221111112221221122221111221112222112212122111112211121222211111111111111111111111111", "positions_angstrom": [[9.705, 2.914, 5.211], [5.353, 4.503, 6.622], [2.316, 9.972, 5.736], [7.181, 3.622, 10.649], [0.91, 6.389, 7.552], [9.257, 7.564, 11.804], [5.286, 1.154, 16.018], [0.956, 6.766, 5.953], [1.751, 6.893, 12.649], [6.154, 0.969, 7.818], [7.594, 1.298, 5.649], [10.492, 2.656, 8.362], [0.578, 3.699, 7.266], [6.971, 8.478, 10.16], [3.912, 1.886, 11.302], [1.726, 7.408, 9.877], [2.234, 9.961, 9.987], [9.18, 1.547, 5.988], [5.542, 10.393, 10.077], [6.654, 5.392, 6.243], [2.783, 3.139, 11.428], [2.698, 8.521, 10.518], [1.204, 1.643, 8.74], [2.469, 8.318, 12.159], [5.582, 9.226, 12.457], [5.145, 2.365, 12.306], [8.088, 6.696, 12.478], [7.882, 5.614, 7.248], [3.874, 9.891, 6.273], [2.011, 6.292, 8.738], [0.204, 7.011, 12.272], [6.705, 6.066, 10.112], [5.508, 2.968, 6.105], [9.484, 3.431, 12.142], [10.183, 0.298, 5.638], [0.75, 9.684, 6.201], [4.953, 0.424, 5.57], [7.735, 7.225, 9.522], [9.308, 1.839, 7.586], [3.228, 4.648, 10.866], [10.11, 10.262, 9.925], [4.858, 4.651, 10.715], [0.666, 5.363, 5.129], [6.073, 1.426, 6.252], [3.725, 6.947, 6.435], [9.153, 5.271, 6.404], [5.13, 4.514, 8.243], [2.34, 4.9, 9.501], [8.672, 2.872, 10.868], [10.303, 4.247, 5.945], [4.221, 5.457, 5.978], [9.767, 3.2, 9.68], [0.976, 0.064, 9.149], [8.368, 1.266, 11.05], [6.285, 4.563, 9.48], [3.804, 10.355, 7.837], [0.196, 0.835, 12.207], [2.442, 7.147, 5.499], [4.506, 8.368, 6.198], [0.769, 9.697, 7.835], [0.193, 8.203, 5.736], [5.623, 9.013, 10.855], [10.139, 10.319, 16.107], [7.91, 7.113, 7.899], [4.909, 0.551, 8.786], [2.656, 5.735, 11.945], [7.689, 4.542, 8.469], [4.208, 1.804, 9.677], [3.37, 6.848, 8.031], [4.277, 8.208, 10.374], [9.196, 7.225, 10.194], [9.523, 0.132, 11.385], [1.269, 6.552, 23.215], [1.261, 2.55, 21.647], [1.269, 5.075, 21.831], [4.767, 1.298, 23.227], [8.178, 3.683, 17.902], [2.92, 10.283, 18.274], [3.019, 5.402, 23.647], [1.366, 2.439, 19.582], [4.751, 9.22, 18.124], [6.579, 8.984, 20.005], [6.516, 3.962, 22.121], [6.519, 0.15, 23.654], [1.265, 1.295, 23.227], [8.265, 10.329, 21.833], [7.205, 0.997, 13.681], [0.808, 1.896, 14.632], [1.275, 3.598, 17.989], [1.749, 9.807, 14.306], [6.609, 5.074, 18.0], [4.77, 2.527, 19.414], [8.267, 6.551, 23.218], [4.764, 7.799, 21.64], [1.267, 10.33, 21.826], [10.018, 4.988, 18.066], [3.016, 2.592, 23.601], [8.262, 2.552, 21.641], [8.203, 8.858, 17.98], [10.004, 9.954, 18.043], [6.52, 7.841, 23.595], [8.266, 1.3, 23.225], [4.768, 10.326, 21.838], [3.017, 3.96, 22.125], [0.788, 0.734, 18.892], [8.553, 0.829, 18.511], [3.012, 3.779, 19.96], [3.156, 1.278, 19.599], [6.517, 9.213, 22.123], [10.016, 9.216, 22.111], [6.691, 10.232, 18.293], [2.87, 4.893, 18.041], [6.572, 0.125, 16.279], [4.768, 6.546, 23.222], [3.011, 7.844, 23.592], [10.009, 2.596, 23.603], [8.263, 7.801, 21.632], [1.29, 7.54, 19.479], [4.777, 4.026, 18.043], [10.018, 5.406, 23.645], [4.766, 5.075, 21.832], [5.538, 5.97, 13.669], [10.017, 7.847, 23.582], [4.781, 7.811, 19.569], [4.764, 2.548, 21.642], [3.016, 9.212, 22.117], [5.711, 2.594, 15.391], [6.368, 1.278, 19.576], [10.008, 6.328, 19.734], [1.357, 8.87, 17.986], [8.3, 7.49, 19.474], [10.018, 0.152, 23.643], [6.517, 5.4, 23.646], [10.01, 8.861, 19.915], [5.71, 6.145, 16.57], [8.128, 2.499, 19.505], [3.012, 0.15, 23.646], [1.234, 6.143, 18.034], [8.266, 5.079, 21.83], [1.269, 7.801, 21.629], [6.514, 2.592, 23.596], [10.015, 3.964, 22.126], [6.522, 3.788, 19.952], [2.974, 8.956, 20.021], [8.359, 6.181, 17.877], [2.792, 4.938, 16.044], [3.537, 9.736, 13.437], [10.445, 5.166, 16.042], [6.759, 5.323, 12.22], [6.261, 2.38, 13.667], [9.985, 3.465, 19.904], [4.633, 0.396, 14.736], [1.82, 6.829, 14.273], [1.086, 0.427, 15.352], [4.647, 8.305, 14.807], [5.714, 6.992, 15.008], [1.306, 4.289, 13.841], [0.676, 2.638, 12.72], [6.458, 9.66, 14.294], [7.184, 3.722, 13.448], [9.057, 9.192, 12.056], [6.355, 6.499, 19.411], [4.694, 1.279, 17.539], [3.325, 6.509, 19.231], [7.154, 7.87, 14.866], [3.32, 0.616, 12.067], [2.293, 0.62, 16.592], [1.392, 5.304, 15.113]]}, "run_times": ["melt and quench of 2 cells with the learned potential PET-MAD, 64 runs (168 atoms): 1,994 to 5,073 s each on 4 vCPUs (AMD EPYC, Intel Xeon).", "r²SCAN relaxation, 128 runs (168 atoms): 128 to 999 s each on 16 vCPUs (AMD EPYC, Intel Xeon).", "HSE06 single point, 4 runs (168 atoms): 721 to 1,553 s each on 16 vCPUs (AMD EPYC, Intel Xeon)."]}